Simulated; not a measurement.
{"formula": "Ba3Al2S6", "space_group": "C2/c", "property": "surface energy and band edges", "of": {"face": "(0 1 0)", "termination": "Ba, with 2 S at 1.24 Å beneath it as cut"}, "method": {"name": "r²SCAN+rVV10 on a slab, with HSE06 for the band edges that are marked so", "program": "dft", "known_error": "In our tests on ten faces, ionisation energies were on average 0.4 eV off in HSE06 and 0.8 in r²SCAN, and up to 1.1 and 1.7 too low (MgO), and seven faces' affinities 0.3 and 0.4 eV off on average, and up to 0.9 and 1.2; the surface energy is untested."}, "notes": ["The cut isn't flat, but goes round some atoms.", "The cut breaks 14.8 Ba–S (3.12 to 3.42 Å) bonds per nm², for the two new faces together.", "The slab is bare and stoichiometric. A learned potential (PET-OMat) chose its cut and starting positions, from which r²SCAN+rVV10 relaxed it, with its middle held. A reconstruction may have been missed.", "The remaining notes are on the crystal's structure and ground state.", "The gap in r²SCAN+rVV10 is typically 20 to 30% too narrow, by our tests."], "values": {"surface_energy_J_per_m2": 0.61, "ionisation_energy_eV": 4.01, "electron_affinity_eV": 0.63, "ionisation_energy_hse06_eV": 4.37, "electron_affinity_hse06_eV": 0.34, "tensile_surface_stress_averaged_over_directions_N_per_m": 0.4, "outer_atoms_move_out_from_slab_middle_A": {"Ba": -0.43}}, "structure": {"cell": {"a": 9.053, "b": 14.452, "c": 8.983, "beta": 91.94}, "sites": [["Ba", "4e", 0, 0.0358, 0.25], ["Ba", "8f", 0.0987, 0.3627, 0.01], ["Al", "8f", 0.1831, 0.1652, 0.5672], ["S", "8f", 0.0587, 0.1433, 0.9565], ["S", "8f", 0.1833, 0.4503, 0.3366], ["S", "8f", 0.2273, 0.3069, 0.6675]], "relaxed_in": "r²SCAN+rVV10", "starting_structure": "a guess, made by putting other elements into another crystal's structure, and relaxing or resizing it with learned potentials", "slab": {"atoms": 66, "thickness_A": 21.7, "surface_cell": {"a": 9.05, "b": 8.98, "gamma": 91.9}}}, "ground_state": {"method": "r²SCAN+rVV10", "program": "dft", "energy_above_hull_meV_per_atom": 3, "magnetic_order": "none"}, "run_times": {"this_property": ["The learned potential PET-OMat, first guess at the structure, which DFT may not use (22 atoms): 8 s on 4 vCPUs (AMD EPYC).", "The learned potential PET-OMat, screening and relaxations of candidate slabs, 3 runs (at most 128 atoms): from 50 s (1 face) to 6.1 min (16 faces) on 16 vCPUs, summing to 8.6 min.", "r²SCAN+rVV10 relaxation in a fixed cell, 6 runs (4 k-points, cell with vacuum): from 21 s (44 atoms, 4 steps) to 42 s (66 atoms, 5 steps) on 16 vCPUs (AMD EPYC), summing to 3.1 min.", "r²SCAN+rVV10 single point, 12 runs: from 7 s (22 atoms, 3×3×3 k-mesh) to 40 s (66 atoms, 9 k-points, cell with vacuum) on 16 vCPUs, summing to 3.8 min.", "r²SCAN+rVV10 single point with band energies, 3 runs (66 atoms, cell with vacuum): from 70 s (6 k-points, bands at 17 k-points) to 85 s (9 k-points, bands at 17 k-points) on 16 vCPUs (AMD EPYC), summing to 3.9 min.", "r²SCAN+rVV10 single point with band energies, 2 runs (22 atoms, bands at 1 k-point): 40 s (12 k-points) and 44 s (18 k-points) on 4 vCPUs (Intel Xeon).", "HSE06 single point with band energies (22 atoms, 12 k-points, bands at 3 k-points): 26 s on 16 vCPUs (AMD EPYC).", "HSE06 single point, 3 runs (44 atoms, cell with vacuum): from 37 s (2 k-points) to 67 s (4 k-points) on 16 vCPUs (AMD EPYC), summing to 2.7 min.", "Together these used 6.1 vCPU-hours.", "These runs were for 3 cuts of its faces together."]}}